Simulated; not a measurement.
{"formula": "ScMnFeSi2", "space_group": "I-4m2", "property": "plasma frequency and Fermi velocity", "method": {"name": "r²SCAN", "program": "The DFT code and BoltzTraP2 26.3.1", "known_error": "In our tests on 28 metals, its plasma frequencies missed the measured ones by 13% in the median and were mostly too high, most of all in the magnets Fe and FeSn, at 1.7 and 2.6 times the measured."}, "notes": ["BoltzTraP2 interpolated the bands from 264 irreducible k-points. The sums over the Fermi surface are at 300 K, without spin–orbit coupling. The plasma frequency is Drude's, unscreened. All electrons are taken to have one mean free path λ, which isn't calculated. Correlations that make electrons heavier are left out.", "These are the figures of the magnetic order that is given, and can change much with that order.", "The remaining notes are on the crystal's structure and ground state.", "r²SCAN puts the magnetic metals Cr, Fe and Co too low in energy beside many of their compounds, so one that has been made can seem unstable, most of all where that element is among its competing phases.", "r²SCAN can give a metal moments that are too large, or that the real one lacks, and can choose the wrong order."], "structure": {"cell": {"a": 3.71, "c": 10.416}, "sites": [["Sc", "2a", 0, 0, 0], ["Mn", "2c", 0, 0.5, 0.25], ["Fe", "2d", 0, 0.5, 0.75], ["Si", "4e", 0, 0, 0.3889]], "relaxed_in": "r²SCAN", "starting_structure": "a calculated one from the Alexandria database"}, "values": {"plasma_frequency_eV": 3.56, "rms_fermi_velocity_1e5_m_per_s": 4.14, "resistivity_times_mean_free_path_1e-16_ohm_m2": 18.1, "lowest_plasma_frequency_eV": 3.05, "highest_plasma_frequency_eV": 4.41, "resistivity_times_mean_free_path_along_best_axis_1e-16_ohm_m2": 13.9, "resistivity_times_mean_free_path_along_worst_axis_1e-16_ohm_m2": 21.4, "spin_polarisation_of_current_percent": 56}, "ground_state": {"method": "r²SCAN", "program": "dft", "energy_above_hull_meV_per_atom": 3, "magnetic_order": "ferromagnetic"}, "notes_on_the_results": {"notes": ["The plasma frequency is 3.05 eV in the ab plane and 4.41 along c, with a root mean square of 3.56.", "The resistivity times λ is 21.4 × 10⁻¹⁶ Ω m² in the ab plane and 13.9 along c, with a harmonic mean of 18.1.", "The mean plasma frequency is 3.15 eV for the majority spin and 1.67 eV for the minority spin, which add in squares. In these sums the two spins have 0.22 and 0.19 states per eV and atom, with root-mean-square velocities of 5.00 and 2.85 × 10⁵ m/s. With one relaxation time, the current's spin polarisation is 56%, in favour of the majority spin."]}, "run_times": {"this_property": ["r²SCAN single point with band energies (5 atoms, 1,568 k-points, bands at 100 k-points, spin-polarised): 31 s on 4 vCPUs (AMD EPYC).", "r²SCAN single point with band energies, 2 runs (5 atoms, 1,568 k-points, spin-polarised): 17 s (bands at 264 k-points) and 20 s (bands at 320 k-points) on 16 vCPUs (AMD EPYC).", "BoltzTraP2, band interpolation and Boltzmann transport, 2 runs (5 atoms, 8 bands): 7 s (100 irreducible k-points) and 8 s (264 irreducible k-points) on 4 vCPUs (Intel Xeon).", "Together these used 13 vCPU-minutes."]}}